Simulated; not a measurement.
{"formula": "InTa2F11", "space_group": "Ibam", "property": "orbital make-up of the electronic states", "method": {"name": "r²SCAN, with Löwdin's projections of the states", "program": "our DFT code", "known_error": "In our tests on 61 crystals, our DFT code and VASP agreed within 0.05 eV on a centre and 1 point on a share nine times in ten, but another choice of orbitals often changes a share by 10 to 60% of itself, and typically moves a centre by 0.1 eV, or by 0.3 for an early metal's d and 0.7 for a metal's p."}, "notes": ["Our DFT code projects the states on free atoms' orbitals, made orthogonal by Löwdin's method, and our own script averages over energy, so counts and shares are approximate.", "A shell's centre is the mean energy of the middle 80% of its filled states, over all its element's atoms, and its marks are the means around their 10% and 90% points. Its count includes its share of the bonds, so a formally empty shell has one too.", "What a shell has below the lowest energy that is counted, as in the 2s bands of N, O and F, is left out, so its count can be short.", "Energies are from the valence-band top, and states are counted down to −12 eV, or −17 for In 5s. A shell may have gaps between its marks, so its centre is a mean and needn't be a level. Weight in a distant band can pull a mark far out, and the centre too.", "The shares of the highest filled and the lowest empty state are means over any states that are degenerate with them. Those within 0.3 eV can differ, since a flatter band nearby can outweigh that state.", "The rest of the states lies in shells that aren't named, such as most elements' outer s, or in no orbital, as between the atoms. Most metals' empty p shells aren't projected on, so their neighbours' counts and shares take in part of that weight.", "These states are calculated without spin–orbit coupling, which would split In 5p and Ta 5d.", "The remaining notes are on the crystal's structure and ground state.", "The gap of a halide in r²SCAN is typically 25 to 35% too narrow, by our tests.", "With spin–orbit coupling a gap in r²SCAN is usually too narrow, so it needn't be nearer the real one than the gap without."], "values": {"filled_shells": {"In 5s": {"electrons_per_atom": 1.9, "centre_eV": -0.34, "lower_mark_eV": -3.9, "upper_mark_eV": -0.1}, "In 5p": {"electrons_per_atom": 0.3, "centre_eV": -5.19, "lower_mark_eV": -6.6, "upper_mark_eV": -3.8}, "Ta 5d": {"electrons_per_atom": 2.0, "centre_eV": -6.25, "lower_mark_eV": -7.5, "upper_mark_eV": -4.7}, "F 2p": {"electrons_per_atom": 5.5, "centre_eV": -4.59, "lower_mark_eV": -6.7, "upper_mark_eV": -3.2}}, "shares_within_0.3_eV_of_the_valence_band_top_percent": {"In 5s": 83, "F 2p": 10, "Ta 5d": 3, "the rest": 4}, "shares_within_0.3_eV_of_the_conduction_band_bottom_percent": {"Ta 5d": 73, "F 2p": 19, "In 5p": 1, "the rest": 7}, "shares_of_the_highest_filled_state_percent": {"In 5s": 82, "F 2p": 13, "Ta 5d": 3, "the rest": 3}, "shares_of_the_lowest_empty_state_percent": {"Ta 5d": 76, "F 2p": 19, "the rest": 4}}, "structure": {"cell": {"a": 7.865, "b": 10.095, "c": 12.845}, "sites": [["In", "4a", 0, 0, 0.25], ["Ta", "8j", 0.1136, 0.3141, 0], ["F", "4d", 0.5, 0, 0], ["F", "8j", 0.1344, 0.7103, 0], ["F", "16k", 0.0989, 0.1807, 0.1034], ["F", "16k", 0.2366, 0.4034, 0.1051]], "relaxed_in": "r²SCAN", "starting_structure": "a calculated one from the Alexandria database"}, "ground_state": {"method": "r²SCAN", "program": "our DFT code", "energy_above_hull_meV_per_atom": 45, "magnetic_order": "none"}, "run_times": {"this_property": ["Our DFT code, r²SCAN single point with density of states (28 atoms, 4×4×4 k-mesh, 9×9×9 k-mesh for the density of states): 70 s on 16 vCPUs (AMD EPYC)."]}}